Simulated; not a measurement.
{"formula": "CuAl2AsSe2", "space_group": "I-4m2", "property": "electric field gradients and quadrupole couplings", "method": {"name": "r²SCAN", "program": "dft", "known_error": "In our tests on 74 crystals, 83 quadrupole couplings of various elements lay typically 10% from the measured ones, and within 25% four times in five, though small ones can be far off."}, "notes": ["The gradients are for atoms at rest. Vzz is the tensor's principal value of largest size. A coupling is the size of eQVzz/h, for the isotope's tabulated quadrupole moment Q (Stone, IAEA, INDC(NDS)-0833, 2021).", "The remaining notes are on the crystal's structure and ground state.", "r²SCAN puts Cu's and Ag's filled d levels too high, so such a compound's gap is typically 0.6 to 1.1 eV too narrow, and can close."], "caution": "Some of these results are doubtful; see the notes after them.", "structure": {"cell": {"a": 3.954, "c": 16.908}, "sites": [["Cu", "2a", 0, 0, 0], ["Al", "4e", 0, 0, 0.3344], ["As", "2c", 0, 0.5, 0.25], ["Se", "4f", 0, 0.5, 0.5819]], "relaxed_in": "r²SCAN", "starting_structure": "a calculated one, made by putting other elements into a structure from the Materials Project or the Crystallography Open Database and relaxing it with the learned potential PET-OMat"}, "values": {"sites": {"Cu": {"Vzz_1e21_V_per_m2": -1.4, "asymmetry": 0.0, "Vzz_axis": "along c", "isotope": "63Cu", "quadrupole_coupling_size_MHz": 7.43, "highest_NQR_line_MHz": 3.71}, "Al": {"Vzz_1e21_V_per_m2": -0.84, "asymmetry": 0.42, "isotope": "27Al", "quadrupole_coupling_size_MHz": 2.99, "highest_NQR_line_MHz": 0.87}, "As": {"Vzz_1e21_V_per_m2": 0.88, "asymmetry": 0.0, "isotope": "75As", "quadrupole_coupling_size_MHz": 6.63, "highest_NQR_line_MHz": 3.32}, "Se": {"Vzz_1e21_V_per_m2": -12.5, "asymmetry": 0.87}}}, "ground_state": {"method": "r²SCAN", "program": "dft", "energy_above_hull_meV_per_atom": 13, "magnetic_order": "none"}, "notes_on_the_results": {"notes": ["By Löwdin's projections, Cu's d orbitals hold 9.85 electrons, and dxy + dx²−y² − (dxz + dyz)/2 − dz² is −0.01, with z along the axis of Vzz. These counts move charge from anions to cations, so they compare only between sites with like neighbours, and to about 0.03 electron. A positive imbalance makes Vzz more positive, but uneven p orbitals, which aren't counted, often outweigh it.", "Where the asymmetry is near 1, Vzz's sign and axis say little."]}, "run_times": {"this_property": ["r²SCAN single point with electric field gradients (6 atoms, 400 k-points): 10 s on 4 vCPUs (AMD EPYC).", "r²SCAN single point (6 atoms, 400 k-points): 9 s on 4 vCPUs (AMD EPYC).", "Together these used 76 vCPU-seconds."]}}